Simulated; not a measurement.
{"formula": "Gd2GeWO8", "space_group": "I-4", "property": "magnetic ground state among collinear orders", "method": {"name": "r²SCAN", "program": "dft", "known_error": "On compounds whose moments are Gd's in our tests, it told rightly whether a magnet has a net moment or is an antiferromagnet in 74 of 88, and gave a net moment to 14 of the 68 antiferromagnets. Its competing phases and elements may have used any of our builds. Put on one zero, their energies agreed within 0.13 meV per atom in nine of ten, but about one magnetic run in fifty ended in another state."}, "notes": ["The moments are spins alone, and a site's is that within a sphere whose radius is about 0.4 of its atom's shortest bond.", "A label such as Gd1 counts that element's sites, in the structure's order.", "The values with spin–orbit coupling rest on a further run, with no atom moved and the spins started along c. All the others leave it out.", "In a wide-gap oxide of Ti, V, Nb, Ta, Mo or W, the gap in r²SCAN is typically 0 to 15% below the measured edge of absorption, by our tests."], "caution": "Some of these results are doubtful; see the notes after them.", "structure": {"cell": {"a": 5.15, "c": 11.174}, "sites": [["Gd", "2a", 0, 0, 0], ["Gd", "2c", 0, 0.5, 0.25], ["Ge", "2b", 0, 0, 0.5], ["W", "2d", 0, 0.5, 0.75], ["O", "8g", 0.1538, 0.2436, 0.8321], ["O", "8g", 0.1658, 0.762, 0.4133]], "relaxed_in": "r²SCAN", "starting_structure": "a calculated one, made by putting other elements into a structure from the Materials Project or the Crystallography Open Database and relaxing it with the learned potential PET-OMat"}, "values": {"magnetic_order": "ferrimagnetic", "kind_of_order_is_decided_in_this_method": true, "net_moment_μB_per_formula_unit": 0.0, "site_moments_μB": {"Gd1": 6.89, "Gd2": -6.88}, "with_spin_orbit": {"sizes_of_spin_moments_μB": {"Gd": 6.86}}, "without_it_on_the_same_k_points": {"sizes_of_spin_moments_μB": {"Gd": 6.89}}, "list_of_orders": [{"order": "the ground state's order (spins opposed in all of the Gd1–Gd2 pairs at 3.80 Å, none of the Gd1–Gd1 pairs at 5.15 Å and none of the Gd2–Gd2 pairs at 5.15 Å)", "energy_meV_per_magnetic_atom": -1.1}, {"order": "spins opposed in 3/4 of the Gd1–Gd2 pairs at 3.80 Å, half of the Gd1–Gd1 pairs at 5.15 Å and half of the Gd2–Gd2 pairs at 5.15 Å", "energy_meV_per_magnetic_atom": -0.9}, {"order": "spins opposed in half of the Gd1–Gd2 pairs at 3.80 Å, none of the Gd1–Gd1 pairs at 5.15 Å and all of the Gd2–Gd2 pairs at 5.15 Å", "energy_meV_per_magnetic_atom": -0.6}, {"order": "parallel spins", "energy_meV_per_magnetic_atom": 0}]}, "ground_state": {"method": "r²SCAN", "program": "dft", "energy_above_hull_meV_per_atom": 0}, "notes_on_the_results": {"notes": ["By their coarse meshes of k-points, the list's energies can be several meV off.", "Its opposed Gd moments are equal, as in an antiferromagnet, and it counts as ferrimagnetic only because no symmetry relates their sites. Spins are opposed in all of the Gd1–Gd2 pairs at 3.80 Å and in none of the Gd1–Gd1 pairs at 5.15 Å.", "This is the lowest state found from seven collinear starts. The list's distances and energies, per Gd, are from rougher runs with fewer k-points, on the structure relaxed from parallel spins. With the full k-points, and relaxed only where that promised a gain, this state lies 1.1 meV per Gd below parallel spins. Relaxing this order promised next to no gain, so its structure is the one to which the parallel start relaxed. The list leaves out further states, from −0.6 up."]}}